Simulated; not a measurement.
{"formula": "Ag2ZnP2S6", "space_group": "C2/c", "property": "orbital make-up of the electronic states", "method": {"name": "r²SCAN+rVV10, with Löwdin's projections of the states", "program": "our DFT code", "known_error": "In our tests on 61 crystals, our DFT code and VASP agreed within 0.05 eV on a centre and 1 point on a share nine times in ten, but another choice of orbitals often changes a share by 10 to 60% of itself, and typically moves a centre by 0.1 eV, or by 0.3 for an early metal's d and 0.7 for a metal's p."}, "notes": ["Our DFT code projects the states on free atoms' orbitals, made orthogonal by Löwdin's method, and our own script averages over energy, so counts and shares are approximate.", "A shell's centre is the mean energy of the middle 80% of its filled states, over all its element's atoms, and its marks are the means around their 10% and 90% points. Its count includes its share of the bonds, so a formally empty shell has one too.", "In our tests against measurement (in arXiv:1505.05245 and arXiv:2007.11150), r²SCAN put the d states of Zn and Cd 1.6 to 3.2 eV too high.", "Energies are from the valence-band top, and states are counted down to −12 eV, or −17 for Zn 3d, P 3p and S 3p. A shell may have gaps between its marks, so its centre is a mean and needn't be a level. Weight in a distant band can pull a mark far out, and the centre too.", "The shares of the highest filled and the lowest empty state are means over any states that are degenerate with them. Those within 0.3 eV can differ, since a flatter band nearby can outweigh that state.", "The remaining notes are on the crystal's structure and ground state.", "r²SCAN+rVV10 puts Cu's and Ag's filled d levels too high, so such a compound's gap is typically 0.6 to 1.1 eV too narrow, and can close."], "caution": "Some of these results are doubtful; see the notes after them.", "structure": {"cell": {"a": 6.319, "b": 10.851, "c": 26.334, "beta": 97.25}, "sites": [["Ag", "8f", 0.1085, 0.0913, 0.0592], ["Ag", "8f", 0.1136, 0.1172, 0.1745], ["Zn", "8f", 0.0944, 0.4472, 0.131], ["P", "8f", 0.1148, 0.2367, 0.5813], ["P", "8f", 0.1258, 0.2202, 0.6666], ["S", "8f", 0.0062, 0.4111, 0.5622], ["S", "8f", 0.0791, 0.2891, 0.4332], ["S", "8f", 0.0927, 0.1065, 0.9478], ["S", "8f", 0.1776, 0.4247, 0.3111], ["S", "8f", 0.1743, 0.1892, 0.8148], ["S", "8f", 0.2577, 0.1168, 0.3039]], "relaxed_in": "r²SCAN+rVV10", "starting_structure": "a calculated one from the Materials Project"}, "values": {"filled_shells": {"Ag 4d": {"electrons_per_atom": 9.8, "centre_eV": -2.99, "lower_mark_eV": -4.2, "upper_mark_eV": -1.2}, "Zn 3d": {"electrons_per_atom": 10.0, "centre_eV": -6.42, "lower_mark_eV": -6.7, "upper_mark_eV": -5.6}, "P 3p": {"electrons_per_atom": 2.9, "centre_eV": null, "lower_mark_eV": null, "upper_mark_eV": -2.4}, "S 3p": {"electrons_per_atom": 4.7, "centre_eV": -2.9, "lower_mark_eV": -6.5, "upper_mark_eV": -0.6}}, "shares_within_0.3_eV_of_the_valence_band_top_percent": {"S 3p": 77, "Ag 4d": 18, "P 3p": 1, "Zn 3d": 1, "the rest": 3}, "shares_within_0.3_eV_of_the_conduction_band_bottom_percent": {"S 3p": 16, "P 3p": 8, "Ag 4d": 1, "the rest": 75}, "shares_of_the_highest_filled_state_percent": {"S 3p": 78, "Ag 4d": 17, "Zn 3d": 1, "the rest": 3}, "shares_of_the_lowest_empty_state_percent": {"S 3p": 10, "P 3p": 8, "Ag 4d": 1, "the rest": 82}}, "ground_state": {"method": "r²SCAN+rVV10", "program": "our DFT code", "energy_above_hull_meV_per_atom": 0, "magnetic_order": "none"}, "notes_on_the_results": {"notes": ["Part of P 3p lies far down, among the s bands, which pull its lower mark down to −13.4 eV, and can pull its centre too, which comes out at −7.30 eV, so neither is given as a value.", "The rest of the states lies in shells that aren't named, such as most elements' outer s, or in no orbital, as between the atoms. At the conduction-band bottom it is so large that the named shells are a poor description. Most metals' empty p shells aren't projected on, so their neighbours' counts and shares take in part of that weight."]}, "run_times": {"this_property": ["Our DFT code, r²SCAN+rVV10 single point with density of states (44 atoms, 75 k-points, 300-point k-mesh for the density of states): 3.4 min on 16 vCPUs (AMD EPYC)."]}}